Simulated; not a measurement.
{"formula": "BaLaAgSe2S", "space_group": "Cmcm", "property": "spin–orbit splittings at the band edges", "method": {"name": "r²SCAN with spin–orbit coupling", "program": "dft", "known_error": "In our tests on 11 semiconductors with no atom heavier than tellurium, r²SCAN's split-off energies were typically 5% under the measured ones (in Carrier and Wei, arXiv:cond-mat/0403409), while its gaps are usually too narrow, and its spin splittings have had only one test against measurement (Sakano et al., arXiv:1205.3005)."}, "notes": ["The bands, and so the gap, were made self-consistent with spin–orbit coupling, with no atom moved.", "The crystal has an inversion, which with time reversal keeps every level twofold, so no band's spins are split.", "Coordinates of k are in the reciprocal axes of the conventional cell.", "The remaining notes are on the crystal's structure and ground state.", "r²SCAN+rVV10 puts Cu's and Ag's filled d levels too high, so such a compound's gap is typically 0.6 to 1.1 eV too narrow, and can close."], "values": {"r²SCAN_gap_without_the_coupling_eV": 1.91, "r²SCAN_gap_with_the_coupling_eV": 1.84, "valence_top_at": "Γ", "conduction_bottom_at": "zone-boundary point k = (0, 1, 0)", "valence_split_off_energy_eV": 0.15, "valence_spin_splitting_meV": 0, "valence_spin_splitting_coefficient_α_eV_Å": 0, "conduction_spin_splitting_meV": 0, "conduction_spin_splitting_coefficient_α_eV_Å": 0}, "structure": {"cell": {"a": 4.343, "b": 14.02, "c": 10.804}, "sites": [["Ag", "4c", 0, 0.4732, 0.25], ["Ba", "4c", 0, 0.7399, 0.25], ["La", "4a", 0, 0, 0], ["Se", "8f", 0, 0.3567, 0.0588], ["S", "4c", 0, 0.0755, 0.25]], "relaxed_in": "r²SCAN+rVV10", "starting_structure": "a calculated one from the Open Quantum Materials Database"}, "ground_state": {"method": "r²SCAN+rVV10", "program": "dft", "energy_above_hull_meV_per_atom": 0, "magnetic_order": "none"}, "notes_on_the_results": {"notes": ["Without the coupling, the valence edge at Γ has three levels within 54 meV. With it, the second pair of levels there lies 63 meV lower than the first, and the third 190 meV lower. That fits one threefold level which the crystal field has split, with a split-off energy of 154 meV, though the levels' orbitals weren't examined.", "Without the coupling, the conduction edge isn't a threefold level that lies clear of the other bands, so it gets no split-off energy."]}, "run_times": {"this_property": ["r²SCAN single point, 2 runs (12 atoms): 12 s (48 k-points) and 18 s (144 k-points) on 4 vCPUs (AMD EPYC).", "r²SCAN single point with band energies (12 atoms, 48 k-points, bands at 52 k-points): 10 s on 16 vCPUs (AMD EPYC).", "r²SCAN single point with band energies, 2 runs (12 atoms, 48 k-points): 13 s (bands at 16 k-points) and 14 s (bands at 8 k-points) on 4 vCPUs (AMD EPYC).", "r²SCAN+SOC single point with band energies (12 atoms, 48 k-points, with a search for the band edges over many further k-points): 34 s on 16 vCPUs (AMD EPYC).", "Together these used 16 vCPU-minutes."]}}